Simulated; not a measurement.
{"formula": "Sr2PbPtO6", "space_group": "P2_1/c", "property": "Bader charges", "method": {"name": "r²SCAN, with Bader's analysis of the density", "program": "our DFT code", "known_error": "In our tests on over 100 crystals, our DFT code's and VASP's mean charges of an element differed by 0.01 e in the median, and by about 0.3 e at most, in perchlorates, where our DFT code's match a calculation with all the electrons."}, "notes": ["A Bader charge is not an oxidation state: in a salt it's usually smaller, and in an alloy it also counts how the atoms share the space.", "Our own script averages the atoms' charges, and gives any maximum of the density on a bond between two like atoms of a non-metal or metalloid to those atoms.", "The values leave out spin–orbit coupling.", "The remaining notes are on the crystal's structure and ground state.", "With spin–orbit coupling a gap in r²SCAN is usually too narrow, so it needn't be nearer the real one than the gap without."], "caution": "The crystal's structure or ground state is in some doubt; see the notes after the results.", "structure": {"cell": {"a": 5.758, "b": 5.823, "c": 9.92, "beta": 124.96}, "sites": [["Sr", "4e", 0.2625, 0.0468, 0.7513], ["Pb", "2a", 0, 0, 0], ["Pt", "2d", 0.5, 0, 0.5], ["O", "4e", 0.171, 0.0241, 0.2603], ["O", "4e", 0.2627, 0.6989, 0.0463], ["O", "4e", 0.3528, 0.2165, 0.0476]], "relaxed_in": "r²SCAN", "starting_structure": "a calculated one from the Alexandria database"}, "values": {"mean_charges_e": {"Sr": 1.63, "Pb": 2.05, "Pt": 1.62, "O": -1.15}, "mean_basin_volumes_Å3": {"Sr": 15.9, "Pb": 13.8, "Pt": 12.5, "O": 13.0}}, "ground_state": {"method": "r²SCAN", "program": "our DFT code", "energy_above_hull_meV_per_atom": 19, "magnetic_order": "none"}, "notes_on_the_results": {"notes": ["The remaining notes are on the crystal's structure and ground state.", "In our tests on compounds of Rh, Ir, Pd, Pt or Au with oxygen or a halogen, so narrow a gap in r²SCAN was typically 45 to 65% narrower than HSE06's, which may itself be too wide."]}, "run_times": {"this_property": ["Our DFT code, r²SCAN single point with Bader charges (20 atoms, 150 k-points): 22 s on 16 vCPUs (Intel Xeon)."]}}